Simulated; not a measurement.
{"formula": "Pr5Ir4Sn10", "space_group": "P4/mbm", "property": "orbital make-up of the electronic states", "method": {"name": "r²SCAN, with Löwdin's projections of the states", "program": "our DFT code", "known_error": "In our tests on 61 crystals, our DFT code and VASP agreed within 0.05 eV on a centre and 1 point on a share nine times in ten, but another choice of orbitals often changes a share by 10 to 60% of itself, and typically moves a centre by 0.1 eV, or by 0.3 for an early metal's d and 0.7 for a metal's p."}, "notes": ["Our DFT code projects the states on free atoms' orbitals, made orthogonal by Löwdin's method, and our own script averages over energy, so counts and shares are approximate.", "A shell's centre is the mean energy of the middle 80% of its filled states, over all its element's atoms, and its marks are the means around their 10% and 90% points. Its count includes its share of the bonds, so a formally empty shell has one too.", "Energies are from the Fermi level, and states are counted down to −12 eV, or −17 for Pr 5d, Sn 5s and Sn 5p. A shell may have gaps between its marks, so its centre is a mean and needn't be a level. Weight in a distant band can pull a mark far out, and the centre too.", "Densities of states are of both spins, and are converged to about 5%, except beside narrow peaks and in dips. Those at the Fermi level are averaged over about 0.1 eV, so beside a steep edge they take in its tail.", "The rest of the states lies in shells that aren't named, such as most elements' outer s, or in no orbital, as between the atoms. Most metals' empty p shells aren't projected on, so their neighbours' counts and shares take in part of that weight.", "The d shell of Pr is wide enough to take in part of the neighbours' states, so its weight in the filled states and at the Fermi level can be too high.", "These states are calculated without spin–orbit coupling, which would split Ir 5d and Sn 5p.", "The remaining notes are on the crystal's structure and ground state.", "Pr is calculated as trivalent, with its 4f electrons held in the core, so their moment and levels are left out. Its PAW file is pslibrary's, regenerated with an added f projector that was set by agreement with VASP.", "The ground state's values with spin–orbit coupling are our DFT code's without it, plus the changes that VASP finds in r²SCAN, since our DFT code can't add it with our PAW files that hold 4f electrons in the core."], "structure": {"cell": {"a": 14.115, "c": 4.681}, "sites": [["Pr", "2a", 0, 0, 0], ["Pr", "4h", 0.1114, 0.6114, 0.5], ["Pr", "4h", 0.3232, 0.8232, 0.5], ["Ir", "8i", 0.0269, 0.2454, 0], ["Sn", "4g", 0.4294, 0.9294, 0], ["Sn", "8i", 0.1553, 0.8014, 0], ["Sn", "8j", 0.0031, 0.1632, 0.5]], "relaxed_in": "r²SCAN", "starting_structure": "a calculated one from the Materials Project"}, "values": {"filled_shells": {"Pr 5d": {"electrons_per_atom": 2.2, "centre_eV": -2.27, "lower_mark_eV": -7.0, "upper_mark_eV": -0.4}, "Ir 5d": {"electrons_per_atom": 8.2, "centre_eV": -2.65, "lower_mark_eV": -4.4, "upper_mark_eV": -1.0}, "Sn 5s": {"electrons_per_atom": 1.4, "centre_eV": -7.64, "lower_mark_eV": -9.6, "upper_mark_eV": -3.3}, "Sn 5p": {"electrons_per_atom": 2.7, "centre_eV": -2.9, "lower_mark_eV": -6.4, "upper_mark_eV": -0.7}}, "states_at_the_fermi_level_per_eV_per_atom": 0.42, "mean_states_per_eV_per_atom_in_ranges_from_the_fermi_level": {"−1.5 to 0 eV": 0.68, "−0.3 to 0 eV": 0.44, "0 to 0.3 eV": 0.41, "0 to 1.5 eV": 0.33}, "shares_at_the_fermi_level_percent": {"Pr 5d": 35, "Sn 5p": 32, "Ir 5d": 22, "Sn 5s": 4, "the rest": 6}, "states_at_the_fermi_level_per_eV_per_atom_of_its_element": {"Pr 5d": 0.57, "Ir 5d": 0.44, "Sn 5s": 0.034, "Sn 5p": 0.26}}, "ground_state": {"method": "r²SCAN", "program": "our DFT code", "energy_above_hull_meV_per_atom": 0, "magnetic_order_without_4f_moments": "none"}, "notes_on_the_results": {"notes": ["Within 1.5 eV of the Fermi level the density of states, per eV and atom and averaged over about 0.1 eV, is highest (0.87) at −1.05 eV. Within 1.5 eV of the Fermi level it is lowest (0.19) at +0.60 eV."]}, "run_times": {"this_property": ["Our DFT code, r²SCAN single point with density of states (38 atoms, 72 k-points, 350-point k-mesh for the density of states): 4.4 min on 16 vCPUs (Intel Xeon)."]}}